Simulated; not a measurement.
{"material": "amorphous Dy₀.₈Zr₀.₂O₁.₆ on 4H-SiC", "family": "amorphous insulators on GaN and silicon carbide", "design": {"channel": "4H-SiC", "host": "Dy", "guest": "Zr", "share": 0.2, "nitrogen": 0}, "what": "one periodic stack of amorphous Dy₀.₈Zr₀.₂O₁.₆ and 4H-SiC(0001), with two interfaces", "formula": "Dy28Zr7C120H24O68Si120", "method": "Quenched from the melt with the learned potential PET-MAD, and partly relaxed in r²SCAN (our DFT code) with the channel's inner planes held. The barriers use this stack's line-up, HSE06 edges for the channel, and dielectric-dependent PBE0 edges for the vibrating glass. The channel is two mirrored halves, whose backs are capped with hydrogen and face each other across a gap.", "check_against_measurements": {"summary": "Barriers for holes were compared with 18 photoemission values from three groups, mostly of simple oxides on GaN. A change of insulator within one group's values was 0.63 eV off, against 1.03 eV for predicting no change, but among the metal oxides alone it was hardly better than predicting no change. Barriers for electrons failed the same check (1.6 eV off, no better than no change), and oxynitrides, the interface's own dipole and the other properties are unchecked.", "properties": {"barrier for holes": {"bar": "missed, with an error in a change of 0.63 eV, where 0.5 was allowed and predicting no change gives 1.03", "least_change_taken_as_resolved": "0.65 eV"}}, "failed": {"barrier for electrons": "an error in a change of 1.63 eV, against a bar of 0.50 and 1.60 for predicting no change"}}, "known_limit": "Against 12 measured cases on GaN and SiC, ten of this method's conduction edges were within about 0.8 eV, as often high as low. MgO's was about 3 eV too low, and that of an oxide of Al and Ti 1.5 eV too high. So a change in the barrier for electrons between insulators was no better than predicting none. Where our DFT code holds a lanthanide's 4f shell in the core, it uses pslibrary's PAW files with an added f projector. That projector was set by agreement with VASP, so a repeat in VASP isn't wholly independent.", "caveats": ["The learned potential treated Dy as Y. DFT has Dy with its 4f shell in the core, so the edges leave out any 4f levels.", "By our own rule, a cell is partly crystallised if its cations' strongest Bragg peak is over half a perfect crystal's. Glassy ones have 0.15 to 0.4 of it, and some lie between.", "The hybrid's gaps of these glasses can miss those of real films by about 2 eV either way. Silica's is 9.9 eV against a measured 8.9 (Afanas'ev and Stesmans, 2000), and MgO's barriers on GaN are 2.3 eV for holes and 0.1 for electrons, against a measured 1.2 and 2.8 (Supardan and colleagues, 2019)."], "caution": "Some of these results are doubtful; see the notes after them.", "quench_ps": 13.8, "partly_crystallised": false, "strongest_bragg_peak_of_the_cations": 0.333, "barriers_ev": {"electrons": 0.831, "holes": 1.902}, "r2scan_gap_at_one_k_point_ev": 1.187, "largest_force_left_ev_angstrom": 0.033, "structure_from_learned_potential": {"lattice_angstrom": [[9.228, 5.328, 0.0], [-9.228, 5.328, 0.0], [0.0, 0.0, 44.899]], "sites_fractional": [["Si", 0.9989, 0.508, 0.6119], ["Si", 0.1684, 0.8375, 0.6106], ["Si", 0.0029, 1.0, 0.6106], ["Si", 0.1641, 0.3345, 0.6128], ["Si", 0.3314, 0.6692, 0.6125], ["Si", 0.3315, 0.1689, 0.6068], ["Si", 0.4979, 0.4995, 0.6131], ["Si", 0.6691, 0.839, 0.6122], ["Si", 0.4988, 0.0111, 0.6114], ["Si", 0.6658, 0.3364, 0.6112], ["Si", 0.8315, 0.671, 0.6095], ["Si", 0.8353, 0.1735, 0.611], ["C", 0.1673, 0.6697, 0.5967], ["C", 0.3327, 0.0033, 0.5953], ["C", 0.1655, 0.1704, 0.5962], ["C", 0.3326, 0.5015, 0.5982], ["C", 0.5002, 0.8394, 0.5985], ["C", 0.5002, 0.3368, 0.5965], ["C", 0.662, 0.6687, 0.5971], ["C", 0.835, 0.0038, 0.5972], ["C", 0.6676, 0.1713, 0.5965], ["C", 0.831, 0.5025, 0.5964], ["C", 0.0008, 0.8347, 0.5955], ["C", 0.0012, 0.3397, 0.5972], ["Si", 0.1666, 0.6667, 0.5549], ["Si", 0.3332, 0.0002, 0.5538], ["Si", 0.1663, 0.1674, 0.5542], ["Si", 0.3331, 0.5004, 0.5555], ["Si", 0.5001, 0.8343, 0.5555], ["Si", 0.5002, 0.3342, 0.5543], ["Si", 0.6651, 0.6669, 0.5549], ["Si", 0.8332, 0.0003, 0.555], ["Si", 0.667, 0.1674, 0.5546], ["Si", 0.8331, 0.5001, 0.5546], ["Si", 0.0001, 0.8333, 0.5542], ["Si", 0.0005, 0.3349, 0.5551], ["C", 0.1667, 0.5, 0.5404], ["C", 0.3333, 0.8333, 0.5404], ["C", 0.1667, 1.0, 0.5404], ["C", 0.3333, 0.3333, 0.5404], ["C", 0.5, 0.6667, 0.5404], ["C", 0.5, 0.1667, 0.5404], ["C", 0.6667, 0.5, 0.5404], ["C", 0.8333, 0.8333, 0.5404], ["C", 0.6667, 1.0, 0.5404], ["C", 0.8333, 0.3333, 0.5404], ["C", 0.0, 0.6667, 0.5404], ["C", 0.0, 0.1667, 0.5404], ["Si", 0.1667, 0.5, 0.4982], ["Si", 0.3333, 0.8333, 0.4982], ["Si", 0.1667, 1.0, 0.4982], ["Si", 0.3333, 0.3333, 0.4982], ["Si", 0.5, 0.6667, 0.4982], ["Si", 0.5, 0.1667, 0.4982], ["Si", 0.6667, 0.5, 0.4982], ["Si", 0.8333, 0.8333, 0.4982], ["Si", 0.6667, 1.0, 0.4982], ["Si", 0.8333, 0.3333, 0.4982], ["Si", 0.0, 0.6667, 0.4982], ["Si", 0.0, 0.1667, 0.4982], ["C", 0.1667, 0.6667, 0.4842], ["C", 0.3333, 0.0, 0.4842], ["C", 0.1667, 0.1667, 0.4842], ["C", 0.3333, 0.5, 0.4842], ["C", 0.5, 0.8333, 0.4842], ["C", 0.5, 0.3333, 0.4842], ["C", 0.6667, 0.6667, 0.4842], ["C", 0.8333, 0.0, 0.4842], ["C", 0.6667, 0.1667, 0.4842], ["C", 0.8333, 0.5, 0.4842], ["C", 0.0, 0.8333, 0.4842], ["C", 0.0, 0.3333, 0.4842], ["Si", 0.1667, 0.6667, 0.4421], ["Si", 0.3333, 0.0, 0.4421], ["Si", 0.1667, 0.1667, 0.4421], ["Si", 0.3333, 0.5, 0.4421], ["Si", 0.5, 0.8333, 0.4421], ["Si", 0.5, 0.3333, 0.4421], ["Si", 0.6667, 0.6667, 0.4421], ["Si", 0.8333, 0.0, 0.4421], ["Si", 0.6667, 0.1667, 0.4421], ["Si", 0.8333, 0.5, 0.4421], ["Si", 0.0, 0.8333, 0.4421], ["Si", 0.0, 0.3333, 0.4421], ["C", 1.0, 0.5, 0.4282], ["C", 0.1667, 0.8333, 0.4282], ["C", 0.0, 0.0, 0.4282], ["C", 0.1667, 0.3333, 0.4282], ["C", 0.3333, 0.6667, 0.4282], ["C", 0.3333, 0.1667, 0.4282], ["C", 0.5, 0.5, 0.4282], ["C", 0.6667, 0.8333, 0.4282], ["C", 0.5, 1.0, 0.4282], ["C", 0.6667, 0.3333, 0.4282], ["C", 0.8333, 0.6667, 0.4282], ["C", 0.8333, 0.1667, 0.4282], ["Si", 1.0, 0.5, 0.386], ["Si", 0.1667, 0.8333, 0.386], ["Si", 0.0, 0.0, 0.386], ["Si", 0.1667, 0.3333, 0.386], ["Si", 0.3333, 0.6667, 0.386], ["Si", 0.3333, 0.1667, 0.386], ["Si", 0.5, 0.5, 0.386], ["Si", 0.6667, 0.8333, 0.386], ["Si", 0.5, 1.0, 0.386], ["Si", 0.6667, 0.3333, 0.386], ["Si", 0.8333, 0.6667, 0.386], ["Si", 0.8333, 0.1667, 0.386], ["C", 0.1667, 0.6667, 0.372], ["C", 0.3333, 0.0, 0.372], ["C", 0.1667, 0.1667, 0.372], ["C", 0.3333, 0.5, 0.372], ["C", 0.5, 0.8333, 0.372], ["C", 0.5, 0.3333, 0.372], ["C", 0.6667, 0.6667, 0.372], ["C", 0.8333, 0.0, 0.372], ["C", 0.6667, 0.1667, 0.372], ["C", 0.8333, 0.5, 0.372], ["C", 0.0, 0.8333, 0.372], ["C", 0.0, 0.3333, 0.372], ["H", 0.1667, 0.6667, 0.3482], ["H", 0.3333, 0.0, 0.3482], ["H", 0.1667, 0.1667, 0.3482], ["H", 0.3333, 0.5, 0.3482], ["H", 0.5, 0.8333, 0.3482], ["H", 0.5, 0.3333, 0.3482], ["H", 0.6667, 0.6667, 0.3482], ["H", 0.8333, 0.0, 0.3482], ["H", 0.6667, 0.1667, 0.3482], ["H", 0.8333, 0.5, 0.3482], ["H", 0.0, 0.8333, 0.3482], ["H", 0.0, 0.3333, 0.3482], ["Si", 0.9998, 0.501, 0.9993], ["Si", 0.1768, 0.8358, 0.0001], ["Si", 0.0023, 0.0014, 0.9985], ["Si", 0.1685, 0.3353, 0.9979], ["Si", 0.3319, 0.6648, 0.9994], ["Si", 0.3372, 0.1684, 0.9995], ["Si", 0.5017, 0.4997, 0.9992], ["Si", 0.6699, 0.831, 0.9997], ["Si", 0.5042, 0.9994, 0.0041], ["Si", 0.6629, 0.3261, 0.0001], ["Si", 0.8368, 0.6647, 0.9991], ["Si", 0.8366, 0.1672, 0.9976], ["C", 0.1675, 0.6663, 0.0143], ["C", 0.3379, 0.0032, 0.015], ["C", 0.1689, 0.1675, 0.0131], ["C", 0.3349, 0.4996, 0.0135], ["C", 0.5017, 0.8305, 0.0141], ["C", 0.5005, 0.3335, 0.0142], ["C", 0.6697, 0.6654, 0.0138], ["C", 0.8352, 0.0003, 0.0132], ["C", 0.6717, 0.1658, 0.0146], ["C", 0.8312, 0.4966, 0.0139], ["C", 0.0046, 0.834, 0.0126], ["C", 0.0013, 0.3336, 0.013], ["Si", 0.1664, 0.6662, 0.0559], ["Si", 0.334, 0.0007, 0.0567], ["Si", 0.167, 0.1671, 0.0553], ["Si", 0.3332, 0.4995, 0.0555], ["Si", 0.5003, 0.8327, 0.0562], ["Si", 0.4998, 0.3337, 0.0559], ["Si", 0.6673, 0.6662, 0.0557], ["Si", 0.834, 0.0005, 0.0554], ["Si", 0.668, 0.1667, 0.0564], ["Si", 0.8328, 0.4994, 0.0557], ["Si", 0.0006, 0.8334, 0.0553], ["Si", 0.0002, 0.3332, 0.0552], ["C", 0.1667, 0.5, 0.07], ["C", 0.3333, 0.8333, 0.07], ["C", 0.1667, 1.0, 0.07], ["C", 0.3333, 0.3333, 0.07], ["C", 0.5, 0.6667, 0.07], ["C", 0.5, 0.1667, 0.07], ["C", 0.6667, 0.5, 0.07], ["C", 0.8333, 0.8333, 0.07], ["C", 0.6667, 1.0, 0.07], ["C", 0.8333, 0.3333, 0.07], ["C", 0.0, 0.6667, 0.07], ["C", 0.0, 0.1667, 0.07], ["Si", 0.1667, 0.5, 0.1122], ["Si", 0.3333, 0.8333, 0.1122], ["Si", 0.1667, 1.0, 0.1122], ["Si", 0.3333, 0.3333, 0.1122], ["Si", 0.5, 0.6667, 0.1122], ["Si", 0.5, 0.1667, 0.1122], ["Si", 0.6667, 0.5, 0.1122], ["Si", 0.8333, 0.8333, 0.1122], ["Si", 0.6667, 1.0, 0.1122], ["Si", 0.8333, 0.3333, 0.1122], ["Si", 0.0, 0.6667, 0.1122], ["Si", 0.0, 0.1667, 0.1122], ["C", 0.1667, 0.6667, 0.1262], ["C", 0.3333, 0.0, 0.1262], ["C", 0.1667, 0.1667, 0.1262], ["C", 0.3333, 0.5, 0.1262], ["C", 0.5, 0.8333, 0.1262], ["C", 0.5, 0.3333, 0.1262], ["C", 0.6667, 0.6667, 0.1262], ["C", 0.8333, 0.0, 0.1262], ["C", 0.6667, 0.1667, 0.1262], ["C", 0.8333, 0.5, 0.1262], ["C", 0.0, 0.8333, 0.1262], ["C", 0.0, 0.3333, 0.1262], ["Si", 0.1667, 0.6667, 0.1682], ["Si", 0.3333, 0.0, 0.1682], ["Si", 0.1667, 0.1667, 0.1682], ["Si", 0.3333, 0.5, 0.1682], ["Si", 0.5, 0.8333, 0.1682], ["Si", 0.5, 0.3333, 0.1682], ["Si", 0.6667, 0.6667, 0.1682], ["Si", 0.8333, 0.0, 0.1682], ["Si", 0.6667, 0.1667, 0.1682], ["Si", 0.8333, 0.5, 0.1682], ["Si", 0.0, 0.8333, 0.1682], ["Si", 0.0, 0.3333, 0.1682], ["C", 1.0, 0.5, 0.1821], ["C", 0.1667, 0.8333, 0.1821], ["C", 0.0, 0.0, 0.1821], ["C", 0.1667, 0.3333, 0.1821], ["C", 0.3333, 0.6667, 0.1821], ["C", 0.3333, 0.1667, 0.1821], ["C", 0.5, 0.5, 0.1821], ["C", 0.6667, 0.8333, 0.1821], ["C", 0.5, 1.0, 0.1821], ["C", 0.6667, 0.3333, 0.1821], ["C", 0.8333, 0.6667, 0.1821], ["C", 0.8333, 0.1667, 0.1821], ["Si", 1.0, 0.5, 0.2243], ["Si", 0.1667, 0.8333, 0.2243], ["Si", 0.0, 0.0, 0.2243], ["Si", 0.1667, 0.3333, 0.2243], ["Si", 0.3333, 0.6667, 0.2243], ["Si", 0.3333, 0.1667, 0.2243], ["Si", 0.5, 0.5, 0.2243], ["Si", 0.6667, 0.8333, 0.2243], ["Si", 0.5, 1.0, 0.2243], ["Si", 0.6667, 0.3333, 0.2243], ["Si", 0.8333, 0.6667, 0.2243], ["Si", 0.8333, 0.1667, 0.2243], ["C", 0.1667, 0.6667, 0.2384], ["C", 0.3333, 0.0, 0.2384], ["C", 0.1667, 0.1667, 0.2384], ["C", 0.3333, 0.5, 0.2384], ["C", 0.5, 0.8333, 0.2384], ["C", 0.5, 0.3333, 0.2384], ["C", 0.6667, 0.6667, 0.2384], ["C", 0.8333, 0.0, 0.2384], ["C", 0.6667, 0.1667, 0.2384], ["C", 0.8333, 0.5, 0.2384], ["C", 0.0, 0.8333, 0.2384], ["C", 0.0, 0.3333, 0.2384], ["H", 0.1667, 0.6667, 0.2622], ["H", 0.3333, 0.0, 0.2622], ["H", 0.1667, 0.1667, 0.2622], ["H", 0.3333, 0.5, 0.2622], ["H", 0.5, 0.8333, 0.2622], ["H", 0.5, 0.3333, 0.2622], ["H", 0.6667, 0.6667, 0.2622], ["H", 0.8333, 0.0, 0.2622], ["H", 0.6667, 0.1667, 0.2622], ["H", 0.8333, 0.5, 0.2622], ["H", 0.0, 0.8333, 0.2622], ["H", 0.0, 0.3333, 0.2622], ["O", 0.4116, 0.6593, 0.8855], ["O", 0.5096, 0.5036, 0.9627], ["O", 0.2292, 0.3981, 0.8409], ["Dy", 0.9159, 0.0684, 0.6779], ["Zr", 0.6477, 0.1021, 0.7369], ["Zr", 0.5059, 0.8732, 0.8744], ["O", 0.6686, 0.823, 0.9636], ["O", 0.4606, 0.7397, 0.7959], ["O", 0.0831, 0.4692, 0.7958], ["O", 0.6099, 0.2491, 0.7115], ["O", 0.7083, 0.9014, 0.8668], ["O", 0.4886, 0.0295, 0.6472], ["O", 0.5659, 0.4445, 0.7799], ["O", 0.1586, 0.3246, 0.6489], ["O", 0.8854, 0.575, 0.7655], ["O", 0.7148, 0.9453, 0.759], ["Dy", 0.6759, 0.2585, 0.8643], ["O", 0.9946, 0.5087, 0.9635], ["Dy", 0.2945, 0.0839, 0.8681], ["O", 0.9016, 0.85, 0.9118], ["O", 0.2097, 0.8522, 0.9645], ["O", 0.7181, 0.3445, 0.8176], ["O", 0.0738, 0.0385, 0.8538], ["O", 0.2822, 0.5338, 0.7473], ["Dy", 0.6772, 0.4772, 0.9358], ["O", 0.1011, 0.9649, 0.7553], ["O", 0.6544, 0.3294, 0.6474], ["O", 0.9392, 0.1236, 0.818], ["O", 0.4879, 0.062, 0.8864], ["O", 0.5781, 0.0037, 0.8302], ["O", 0.3, 0.7916, 0.8479], ["O", 0.4482, 0.8971, 0.7236], ["Dy", 0.4995, 0.7263, 0.744], ["O", 0.226, 0.7765, 0.7754], ["O", 0.1344, 0.7379, 0.7166], ["Zr", 0.2672, 0.9079, 0.7394], ["O", 0.8065, 0.277, 0.7565], ["Dy", 0.6935, 0.8783, 0.8131], ["O", 0.3382, 0.3381, 0.7043], ["O", 0.614, 0.5765, 0.9004], ["O", 0.0387, 0.4254, 0.7045], ["Zr", 0.3754, 0.8831, 0.8073], ["Dy", 0.084, 0.0246, 0.8042], ["Zr", 0.2106, 0.1861, 0.7347], ["Dy", 0.7987, 0.7502, 0.8714], ["O", 0.8407, 0.185, 0.6472], ["Zr", 0.0581, 0.2216, 0.8609], ["O", 0.9852, 0.1893, 0.9058], ["O", 0.3359, 0.669, 0.9638], ["O", 0.9888, 0.5216, 0.6479], ["Dy", 0.0429, 0.772, 0.9304], ["O", 0.2991, 0.0793, 0.7123], ["O", 0.3417, 0.1626, 0.9631], ["O", 0.0156, 0.0016, 0.6461], ["Dy", 0.952, 0.3752, 0.9254], ["O", 0.0051, 0.1136, 0.7254], ["O", 0.2911, 0.0259, 0.8185], ["O", 0.8637, 0.8373, 0.7922], ["O", 0.7991, 0.5408, 0.6963], ["Dy", 0.287, 0.4734, 0.7932], ["O", 0.8285, 0.6818, 0.6451], ["Dy", 0.6728, 0.6614, 0.6804], ["O", 0.25, 0.2427, 0.7798], ["Zr", 0.8688, 0.8853, 0.7439], ["Dy", 0.8775, 0.2833, 0.8029], ["O", 0.7171, 0.0572, 0.6993], ["O", 0.9341, 0.3346, 0.8572], ["Dy", 0.0668, 0.5433, 0.7478], ["Dy", 0.4488, 0.2395, 0.6762], ["O", 0.178, 0.846, 0.6462], ["Dy", 0.5036, 0.8727, 0.6751], ["O", 0.6414, 0.2995, 0.9646], ["Dy", 0.4841, 0.2404, 0.801], ["Dy", 0.4424, 0.4763, 0.8651], ["Dy", 0.0072, 0.7338, 0.6769], ["Dy", 0.7786, 0.5889, 0.8059], ["O", 0.7528, 0.3593, 0.9069], ["O", 0.8333, 0.1669, 0.9612], ["O", 0.4853, 0.2911, 0.8508], ["Dy", 0.0767, 0.5895, 0.8562], ["O", 0.4988, 0.4834, 0.6496], ["O", 0.5577, 0.9057, 0.9195], ["O", 0.3322, 0.67, 0.6489], ["O", 0.8862, 0.8543, 0.6992], ["O", 0.4828, 0.6756, 0.697], ["Dy", 0.4229, 0.0255, 0.937], ["Dy", 0.8107, 0.9842, 0.9297], ["O", 0.9202, 0.6575, 0.8466], ["O", 0.2271, 0.9896, 0.9136], ["Dy", 0.1782, 0.1743, 0.9327], ["O", 0.6323, 0.6467, 0.8343], ["O", 0.1689, 0.3348, 0.9617], ["Dy", 0.2563, 0.4853, 0.6848], ["O", 0.9996, 0.0068, 0.9622], ["O", 0.6868, 0.6838, 0.7371], ["O", 0.8428, 0.6583, 0.9626], ["Dy", 0.8323, 0.3512, 0.6791], ["O", 0.6759, 0.8462, 0.6494], ["Dy", 0.6973, 0.4663, 0.7393], ["O", 0.0557, 0.6026, 0.903], ["O", 0.4738, 0.0594, 0.7712], ["O", 0.2642, 0.2679, 0.8886], ["Dy", 0.4822, 0.6686, 0.9327]]}, "structure_after_r2scan": {"lattice_angstrom": [[9.228, 5.328, 0.0], [-9.228, 5.328, 0.0], [0.0, 0.0, 44.899]], "sites_fractional": [["Si", 0.9974, 0.5059, 0.6117], ["Si", 0.1653, 0.8347, 0.6106], ["Si", 0.0011, 0.9979, 0.6103], ["Si", 0.164, 0.3351, 0.6122], ["Si", 0.3294, 0.6666, 0.6125], ["Si", 0.3297, 0.1677, 0.6011], ["Si", 0.4964, 0.5002, 0.6125], ["Si", 0.6686, 0.8373, 0.6122], ["Si", 0.4983, 0.0098, 0.6118], ["Si", 0.6657, 0.3343, 0.6113], ["Si", 0.8308, 0.6695, 0.6093], ["Si", 0.8346, 0.1712, 0.611], ["C", 0.1661, 0.6684, 0.5969], ["C", 0.3315, 0.0015, 0.5955], ["C", 0.1638, 0.1691, 0.5959], ["C", 0.3316, 0.5009, 0.5977], ["C", 0.4989, 0.8381, 0.5991], ["C", 0.499, 0.3353, 0.5967], ["C", 0.662, 0.6679, 0.597], ["C", 0.8341, 0.0024, 0.5972], ["C", 0.6665, 0.1692, 0.5967], ["C", 0.8296, 0.5009, 0.5964], ["C", 0.9997, 0.8335, 0.5954], ["C", 0.9999, 0.3381, 0.5972], ["Si", 0.166, 0.6661, 0.5549], ["Si", 0.3329, 0.9992, 0.5533], ["Si", 0.1654, 0.1671, 0.5534], ["Si", 0.3329, 0.5007, 0.5553], ["Si", 0.5002, 0.8343, 0.5556], ["Si", 0.5007, 0.3345, 0.5536], ["Si", 0.6652, 0.6672, 0.5549], ["Si", 0.8329, 0.9997, 0.555], ["Si", 0.6672, 0.167, 0.5548], ["Si", 0.8331, 0.4996, 0.5547], ["Si", 0.9996, 0.8327, 0.5542], ["Si", 0.0003, 0.335, 0.5551], ["C", 0.1667, 0.5, 0.5404], ["C", 0.3333, 0.8333, 0.5404], ["C", 0.1667, 1.0, 0.5404], ["C", 0.3333, 0.3333, 0.5404], ["C", 0.5, 0.6667, 0.5404], ["C", 0.5, 0.1667, 0.5404], ["C", 0.6667, 0.5, 0.5404], ["C", 0.8333, 0.8333, 0.5404], ["C", 0.6667, 1.0, 0.5404], ["C", 0.8333, 0.3333, 0.5404], ["C", 0.0, 0.6667, 0.5404], ["C", 0.0, 0.1667, 0.5404], ["Si", 0.1667, 0.5, 0.4982], ["Si", 0.3333, 0.8333, 0.4982], ["Si", 0.1667, 1.0, 0.4982], ["Si", 0.3333, 0.3333, 0.4982], ["Si", 0.5, 0.6667, 0.4982], ["Si", 0.5, 0.1667, 0.4982], ["Si", 0.6667, 0.5, 0.4982], ["Si", 0.8333, 0.8333, 0.4982], ["Si", 0.6667, 1.0, 0.4982], ["Si", 0.8333, 0.3333, 0.4982], ["Si", 0.0, 0.6667, 0.4982], ["Si", 0.0, 0.1667, 0.4982], ["C", 0.1667, 0.6667, 0.4842], ["C", 0.3333, 0.0, 0.4842], ["C", 0.1667, 0.1667, 0.4842], ["C", 0.3333, 0.5, 0.4842], ["C", 0.5, 0.8333, 0.4842], ["C", 0.5, 0.3333, 0.4842], ["C", 0.6667, 0.6667, 0.4842], ["C", 0.8333, 0.0, 0.4842], ["C", 0.6667, 0.1667, 0.4842], ["C", 0.8333, 0.5, 0.4842], ["C", 0.0, 0.8333, 0.4842], ["C", 0.0, 0.3333, 0.4842], ["Si", 0.1667, 0.6667, 0.4421], ["Si", 0.3333, 0.0, 0.4421], ["Si", 0.1667, 0.1667, 0.4421], ["Si", 0.3333, 0.5, 0.4421], ["Si", 0.5, 0.8333, 0.4421], ["Si", 0.5, 0.3333, 0.4421], ["Si", 0.6667, 0.6667, 0.4421], ["Si", 0.8333, 0.0, 0.4421], ["Si", 0.6667, 0.1667, 0.4421], ["Si", 0.8333, 0.5, 0.4421], ["Si", 0.0, 0.8333, 0.4421], ["Si", 0.0, 0.3333, 0.4421], ["C", 1.0, 0.5, 0.4282], ["C", 0.1667, 0.8333, 0.4282], ["C", 0.0, 0.0, 0.4282], ["C", 0.1667, 0.3333, 0.4282], ["C", 0.3333, 0.6667, 0.4282], ["C", 0.3333, 0.1667, 0.4282], ["C", 0.5, 0.5, 0.4282], ["C", 0.6667, 0.8333, 0.4282], ["C", 0.5, 1.0, 0.4282], ["C", 0.6667, 0.3333, 0.4282], ["C", 0.8333, 0.6667, 0.4282], ["C", 0.8333, 0.1667, 0.4282], ["Si", 1.0, 0.5, 0.386], ["Si", 0.1667, 0.8333, 0.386], ["Si", 0.0, 0.0, 0.386], ["Si", 0.1667, 0.3333, 0.386], ["Si", 0.3333, 0.6667, 0.386], ["Si", 0.3333, 0.1667, 0.386], ["Si", 0.5, 0.5, 0.386], ["Si", 0.6667, 0.8333, 0.386], ["Si", 0.5, 1.0, 0.386], ["Si", 0.6667, 0.3333, 0.386], ["Si", 0.8333, 0.6667, 0.386], ["Si", 0.8333, 0.1667, 0.386], ["C", 0.1667, 0.6667, 0.372], ["C", 0.3333, 0.0, 0.372], ["C", 0.1667, 0.1667, 0.372], ["C", 0.3333, 0.5, 0.372], ["C", 0.5, 0.8333, 0.372], ["C", 0.5, 0.3333, 0.372], ["C", 0.6667, 0.6667, 0.372], ["C", 0.8333, 0.0, 0.372], ["C", 0.6667, 0.1667, 0.372], ["C", 0.8333, 0.5, 0.372], ["C", 0.0, 0.8333, 0.372], ["C", 0.0, 0.3333, 0.372], ["H", 0.1667, 0.6667, 0.3482], ["H", 0.3333, 0.0, 0.3482], ["H", 0.1667, 0.1667, 0.3482], ["H", 0.3333, 0.5, 0.3482], ["H", 0.5, 0.8333, 0.3482], ["H", 0.5, 0.3333, 0.3482], ["H", 0.6667, 0.6667, 0.3482], ["H", 0.8333, 0.0, 0.3482], ["H", 0.6667, 0.1667, 0.3482], ["H", 0.8333, 0.5, 0.3482], ["H", 0.0, 0.8333, 0.3482], ["H", 0.0, 0.3333, 0.3482], ["Si", 0.9979, 0.4984, 0.9991], ["Si", 0.175, 0.8322, 0.0001], ["Si", 0.0007, 0.9985, 0.9984], ["Si", 0.1676, 0.3334, 0.9975], ["Si", 0.3295, 0.6614, 0.9992], ["Si", 0.3366, 0.1679, 0.9992], ["Si", 0.5015, 0.4979, 0.9991], ["Si", 0.6701, 0.8287, 0.9996], ["Si", 0.5036, 0.9974, 0.0095], ["Si", 0.6615, 0.3246, 0.0001], ["Si", 0.8356, 0.6626, 0.9993], ["Si", 0.8364, 0.1642, 0.9975], ["C", 0.1662, 0.6637, 0.0141], ["C", 0.3372, 0.0014, 0.0147], ["C", 0.168, 0.1655, 0.0126], ["C", 0.3343, 0.4978, 0.0131], ["C", 0.5008, 0.8285, 0.0137], ["C", 0.4996, 0.3316, 0.0141], ["C", 0.669, 0.6639, 0.0138], ["C", 0.8343, 0.9981, 0.0131], ["C", 0.6713, 0.1641, 0.0144], ["C", 0.8301, 0.4944, 0.0138], ["C", 0.0043, 0.8323, 0.0124], ["C", 0.0004, 0.3316, 0.0126], ["Si", 0.1656, 0.6651, 0.0558], ["Si", 0.3332, 0.0006, 0.0572], ["Si", 0.1669, 0.1672, 0.0551], ["Si", 0.3327, 0.4988, 0.0553], ["Si", 0.5001, 0.8316, 0.0569], ["Si", 0.4996, 0.3339, 0.0559], ["Si", 0.6675, 0.6659, 0.0557], ["Si", 0.8342, 0.0, 0.0553], ["Si", 0.6687, 0.1672, 0.057], ["Si", 0.8324, 0.4992, 0.0556], ["Si", 0.0003, 0.8327, 0.0552], ["Si", 0.0003, 0.3328, 0.055], ["C", 0.1667, 0.5, 0.07], ["C", 0.3333, 0.8333, 0.07], ["C", 0.1667, 1.0, 0.07], ["C", 0.3333, 0.3333, 0.07], ["C", 0.5, 0.6667, 0.07], ["C", 0.5, 0.1667, 0.07], ["C", 0.6667, 0.5, 0.07], ["C", 0.8333, 0.8333, 0.07], ["C", 0.6667, 1.0, 0.07], ["C", 0.8333, 0.3333, 0.07], ["C", 0.0, 0.6667, 0.07], ["C", 0.0, 0.1667, 0.07], ["Si", 0.1667, 0.5, 0.1122], ["Si", 0.3333, 0.8333, 0.1122], ["Si", 0.1667, 1.0, 0.1122], ["Si", 0.3333, 0.3333, 0.1122], ["Si", 0.5, 0.6667, 0.1122], ["Si", 0.5, 0.1667, 0.1122], ["Si", 0.6667, 0.5, 0.1122], ["Si", 0.8333, 0.8333, 0.1122], ["Si", 0.6667, 1.0, 0.1122], ["Si", 0.8333, 0.3333, 0.1122], ["Si", 0.0, 0.6667, 0.1122], ["Si", 0.0, 0.1667, 0.1122], ["C", 0.1667, 0.6667, 0.1262], ["C", 0.3333, 0.0, 0.1262], ["C", 0.1667, 0.1667, 0.1262], ["C", 0.3333, 0.5, 0.1262], ["C", 0.5, 0.8333, 0.1262], ["C", 0.5, 0.3333, 0.1262], ["C", 0.6667, 0.6667, 0.1262], ["C", 0.8333, 0.0, 0.1262], ["C", 0.6667, 0.1667, 0.1262], ["C", 0.8333, 0.5, 0.1262], ["C", 0.0, 0.8333, 0.1262], ["C", 0.0, 0.3333, 0.1262], ["Si", 0.1667, 0.6667, 0.1682], ["Si", 0.3333, 0.0, 0.1682], ["Si", 0.1667, 0.1667, 0.1682], ["Si", 0.3333, 0.5, 0.1682], ["Si", 0.5, 0.8333, 0.1682], ["Si", 0.5, 0.3333, 0.1682], ["Si", 0.6667, 0.6667, 0.1682], ["Si", 0.8333, 0.0, 0.1682], ["Si", 0.6667, 0.1667, 0.1682], ["Si", 0.8333, 0.5, 0.1682], ["Si", 0.0, 0.8333, 0.1682], ["Si", 0.0, 0.3333, 0.1682], ["C", 1.0, 0.5, 0.1821], ["C", 0.1667, 0.8333, 0.1821], ["C", 0.0, 0.0, 0.1821], ["C", 0.1667, 0.3333, 0.1821], ["C", 0.3333, 0.6667, 0.1821], ["C", 0.3333, 0.1667, 0.1821], ["C", 0.5, 0.5, 0.1821], ["C", 0.6667, 0.8333, 0.1821], ["C", 0.5, 1.0, 0.1821], ["C", 0.6667, 0.3333, 0.1821], ["C", 0.8333, 0.6667, 0.1821], ["C", 0.8333, 0.1667, 0.1821], ["Si", 1.0, 0.5, 0.2243], ["Si", 0.1667, 0.8333, 0.2243], ["Si", 0.0, 0.0, 0.2243], ["Si", 0.1667, 0.3333, 0.2243], ["Si", 0.3333, 0.6667, 0.2243], ["Si", 0.3333, 0.1667, 0.2243], ["Si", 0.5, 0.5, 0.2243], ["Si", 0.6667, 0.8333, 0.2243], ["Si", 0.5, 1.0, 0.2243], ["Si", 0.6667, 0.3333, 0.2243], ["Si", 0.8333, 0.6667, 0.2243], ["Si", 0.8333, 0.1667, 0.2243], ["C", 0.1667, 0.6667, 0.2384], ["C", 0.3333, 0.0, 0.2384], ["C", 0.1667, 0.1667, 0.2384], ["C", 0.3333, 0.5, 0.2384], ["C", 0.5, 0.8333, 0.2384], ["C", 0.5, 0.3333, 0.2384], ["C", 0.6667, 0.6667, 0.2384], ["C", 0.8333, 0.0, 0.2384], ["C", 0.6667, 0.1667, 0.2384], ["C", 0.8333, 0.5, 0.2384], ["C", 0.0, 0.8333, 0.2384], ["C", 0.0, 0.3333, 0.2384], ["H", 0.1667, 0.6667, 0.2622], ["H", 0.3333, 0.0, 0.2622], ["H", 0.1667, 0.1667, 0.2622], ["H", 0.3333, 0.5, 0.2622], ["H", 0.5, 0.8333, 0.2622], ["H", 0.5, 0.3333, 0.2622], ["H", 0.6667, 0.6667, 0.2622], ["H", 0.8333, 0.0, 0.2622], ["H", 0.6667, 0.1667, 0.2622], ["H", 0.8333, 0.5, 0.2622], ["H", 0.0, 0.8333, 0.2622], ["H", 0.0, 0.3333, 0.2622], ["O", 0.4069, 0.6462, 0.8858], ["O", 0.5105, 0.4993, 0.9625], ["O", 0.2267, 0.3777, 0.8397], ["Dy", 0.9084, 0.056, 0.6779], ["Zr", 0.6469, 0.0855, 0.738], ["Zr", 0.4995, 0.861, 0.8747], ["O", 0.6652, 0.8187, 0.9635], ["O", 0.4564, 0.7255, 0.7956], ["O", 0.0819, 0.4505, 0.7941], ["O", 0.6098, 0.2383, 0.712], ["O", 0.7018, 0.8857, 0.868], ["O", 0.4831, 0.0272, 0.6479], ["O", 0.5606, 0.4312, 0.7801], ["O", 0.1603, 0.3225, 0.648], ["O", 0.8787, 0.557, 0.765], ["O", 0.7105, 0.932, 0.7589], ["Dy", 0.6729, 0.2484, 0.8646], ["O", 0.9908, 0.5059, 0.9632], ["Dy", 0.291, 0.075, 0.8677], ["O", 0.8959, 0.8366, 0.9123], ["O", 0.2118, 0.8509, 0.9645], ["O", 0.7148, 0.331, 0.8174], ["O", 0.0697, 0.0256, 0.8538], ["O", 0.2797, 0.5193, 0.7461], ["Dy", 0.6791, 0.4728, 0.9361], ["O", 0.0963, 0.9486, 0.7548], ["O", 0.6517, 0.3249, 0.6474], ["O", 0.9328, 0.1078, 0.8184], ["O", 0.4832, 0.0534, 0.8866], ["O", 0.5714, 0.9852, 0.8311], ["O", 0.2936, 0.7782, 0.8485], ["O", 0.4447, 0.8829, 0.7237], ["Dy", 0.4962, 0.7136, 0.7436], ["O", 0.2206, 0.7592, 0.776], ["O", 0.1306, 0.7195, 0.7165], ["Zr", 0.2609, 0.8876, 0.7397], ["O", 0.8087, 0.2607, 0.7564], ["Dy", 0.6869, 0.8608, 0.8134], ["O", 0.3381, 0.3187, 0.7035], ["O", 0.6123, 0.5648, 0.8999], ["O", 0.0372, 0.4093, 0.7036], ["Zr", 0.3703, 0.8687, 0.8075], ["Dy", 0.0796, 0.0132, 0.8039], ["Zr", 0.2069, 0.1684, 0.7341], ["Dy", 0.7948, 0.7367, 0.8716], ["O", 0.8384, 0.1788, 0.6473], ["Zr", 0.0544, 0.2088, 0.8605], ["O", 0.9827, 0.1792, 0.9058], ["O", 0.335, 0.6672, 0.9636], ["O", 0.9862, 0.5178, 0.6479], ["Dy", 0.0398, 0.7619, 0.9311], ["O", 0.2957, 0.0588, 0.7124], ["O", 0.3401, 0.1576, 0.9627], ["O", 0.0172, 0.0024, 0.6457], ["Dy", 0.9492, 0.3649, 0.9263], ["O", 0.0015, 0.0986, 0.7251], ["O", 0.2868, 0.0135, 0.8185], ["O", 0.8597, 0.8231, 0.7919], ["O", 0.7965, 0.5305, 0.6959], ["Dy", 0.2875, 0.4596, 0.7922], ["O", 0.8297, 0.6794, 0.645], ["Dy", 0.6703, 0.6497, 0.6796], ["O", 0.2443, 0.2269, 0.7788], ["Zr", 0.8661, 0.8727, 0.7436], ["Dy", 0.8762, 0.2705, 0.8031], ["O", 0.7096, 0.0417, 0.6994], ["O", 0.9336, 0.3251, 0.8565], ["Dy", 0.06, 0.5216, 0.747], ["Dy", 0.4534, 0.2138, 0.6783], ["O", 0.176, 0.845, 0.6461], ["Dy", 0.5001, 0.8621, 0.6749], ["O", 0.6393, 0.2926, 0.9646], ["Dy", 0.4831, 0.2264, 0.8012], ["Dy", 0.4394, 0.4651, 0.865], ["Dy", 0.0055, 0.7246, 0.6767], ["Dy", 0.7739, 0.5753, 0.8056], ["O", 0.7523, 0.351, 0.9069], ["O", 0.8309, 0.161, 0.9609], ["O", 0.484, 0.2802, 0.8507], ["Dy", 0.071, 0.5788, 0.857], ["O", 0.4967, 0.486, 0.6487], ["O", 0.5486, 0.8958, 0.9199], ["O", 0.3295, 0.6637, 0.6489], ["O", 0.8835, 0.8427, 0.6988], ["O", 0.4817, 0.6664, 0.6967], ["Dy", 0.4151, 0.0171, 0.936], ["Dy", 0.8075, 0.9743, 0.9293], ["O", 0.9138, 0.6423, 0.8465], ["O", 0.2225, 0.9791, 0.9132], ["Dy", 0.1741, 0.1675, 0.9328], ["O", 0.6284, 0.6346, 0.8341], ["O", 0.1663, 0.3312, 0.9611], ["Dy", 0.2598, 0.4739, 0.6845], ["O", 0.9957, 0.0013, 0.9619], ["O", 0.6834, 0.6705, 0.7366], ["O", 0.8408, 0.6554, 0.9627], ["Dy", 0.8333, 0.3453, 0.6787], ["O", 0.6761, 0.8429, 0.6495], ["Dy", 0.6912, 0.4571, 0.7388], ["O", 0.0501, 0.5942, 0.9035], ["O", 0.4729, 0.0434, 0.7719], ["O", 0.2637, 0.2578, 0.8887], ["Dy", 0.4799, 0.6606, 0.9331]]}, "definitions": "The barrier for holes is the channel's valence edge less the insulator's, and that for electrons is the insulator's conduction edge less the channel's. By our own rule, the glass's valence edge passes over one filled level for every 20 anions, which in oxides usually puts it 0.2 to 0.7 eV under the highest, and with nitrogen can put it further. Its conduction edge passes over up to as many empty levels that are spread over fewer than ten atoms.", "notes_on_the_results": {"caveats": ["Half or more of this design's stacks partly crystallised, so its mean barriers aren't those of a wholly amorphous insulator."]}, "run_times": ["r²SCAN and HSE06 on the channel's crystal in our DFT code (8 atoms): 8 s on 16 vCPUs (Intel Xeon).", "melt, quench and vibrations of the glass with PET-MAD, 6 runs (104 atoms): 1,072 to 2,290 s each on 4 vCPUs (AMD EPYC, Intel Xeon).", "r²SCAN relaxation of the glass in our DFT code, 6 runs (104 atoms): 164 to 837 s each on 16 vCPUs (Intel Xeon).", "levels of the glass in our DFT code, once with HSE06 and twice with dielectric-dependent PBE0, 6 runs (104 atoms): 377 to 529 s each on 16 vCPUs (Intel Xeon).", "melt and quench of the insulator on the channel with PET-MAD, 10 runs (271 atoms): 1,021 to 1,527 s each on 16 vCPUs (AMD EPYC, Intel Xeon).", "r²SCAN relaxation of the stack in our DFT code, 10 runs (367 atoms): 317 to 722 s each on 16 vCPUs (Intel Xeon)."]}